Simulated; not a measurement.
{"formula": "Cu2MnGeSe4", "space_group": "Pmn2_1", "property": "surface energy and band edges", "of": {"face": "(0 1 0)", "termination": "2 Se, with 2 Cu at 0.10 Å beneath it as cut"}, "method": {"name": "r²SCAN on a slab, with HSE06 for the band edges that are marked so", "program": "dft", "known_error": "Magnets with a gap are untested, and on ten faces of other crystals ionisation energies were on average 0.8 eV too low in r²SCAN and 0.4 eV off in HSE06, and up to 1.7 and 1.1 too low."}, "notes": ["The slab was started in the crystal's magnetic order, and no other was tried at the face.", "The moments are sizes, for each element's outermost atoms, however deep those lie. Each is within a sphere whose radius is about 0.4 of its atom's shortest bond, so a change in that bond at the face changes the value by that alone.", "The cut breaks 7.7 Cu–Se (2.43 Å) bonds per nm², for the two new faces together.", "The slab's atoms weren't shaken in DFT, so any distortion that orders the orbitals at the face may have been missed. In our tests with a U on six faces whose ions have a choice of orbitals, shaking lowered two surface energies, by 12 and 23%.", "The slab is bare and stoichiometric. A learned potential (PET-OMat) chose its cut and starting positions, from which r²SCAN relaxed it, with its middle held. A reconstruction may have been missed.", "The remaining notes are on the crystal's structure and ground state.", "r²SCAN can choose the wrong magnetic order, or give one to a crystal that really has none."], "caution": "The crystal's structure or ground state is in some doubt; see the notes after the results.", "structure": {"cell": {"a": 7.981, "b": 6.835, "c": 6.551}, "sites": [["Cu", "4b", 0.2489, 0.173, 0], ["Mn", "2a", 0, 0.3419, 0.4932], ["Ge", "2a", 0, 0.671, 0.9933], ["Se", "2a", 0, 0.3377, 0.881], ["Se", "2a", 0, 0.6884, 0.3602], ["Se", "4b", 0.241, 0.8423, 0.8661]], "relaxed_in": "r²SCAN", "starting_structure": "a calculated one from the Open Quantum Materials Database", "slab": {"atoms": 96, "thickness_A": 20.5, "surface_cell": {"a": 10.32, "b": 10.32, "gamma": 78.8}}}, "values": {"surface_energy_J_per_m2": 0.21, "ionisation_energy_eV": 5.09, "electron_affinity_eV": 4.52, "ionisation_energy_hse06_eV": 5.59, "electron_affinity_hse06_eV": 4.28, "gap_at_face_eV": 0.58, "tensile_surface_stress_averaged_over_directions_N_per_m": 0.2, "outer_atoms_move_out_from_slab_middle_A": {"Se": 0.07}, "moment_within_spheres_of_topmost_atoms_μB": {"Mn": 4.26}, "their_moment_within_spheres_in_the_crystal_μB": {"Mn": 4.25}}, "ground_state": {"method": "r²SCAN", "program": "dft", "energy_above_hull_meV_per_atom": 12, "magnetic_order": "antiferromagnetic"}, "notes_on_the_results": {"notes": ["The remaining notes are on the crystal's structure and ground state.", "Without a U, the gap in r²SCAN of a compound with moments on an open d shell can be several times too narrow."]}, "run_times": {"this_property": ["The learned potential PET-OMat, first guess at the structure, which DFT may not use (32 atoms): 8 s on 4 vCPUs (AMD EPYC).", "The learned potential PET-OMat, screening and relaxations of candidate slabs, 4 runs: from 11 s (at most 122 atoms) to 4.4 min (at most 96 atoms, 8 faces) on 16 vCPUs, summing to 8.0 min.", "r²SCAN relaxation in a fixed cell, 6 runs (spin-polarised, cell with vacuum): from 1.8 min (64 atoms, 9 k-points, 5 steps) to 7.5 min (96 atoms, 9 k-points, 5 steps) on 16 vCPUs (AMD EPYC), summing to 24 min.", "r²SCAN relaxation in a fixed cell (160 atoms, 9 k-points, spin-polarised, cell with vacuum, 6 steps): 16 min on 32 vCPUs (Intel Xeon).", "r²SCAN single point, 10 runs (spin-polarised): from 37 s (32 atoms, 45 k-points) to 15 min (96 atoms, 20 k-points, cell with vacuum) on 16 vCPUs (AMD EPYC), summing to 38 min.", "r²SCAN single point (160 atoms, 20 k-points, spin-polarised, cell with vacuum): 16 min on 32 vCPUs (AMD EPYC).", "r²SCAN single point with band energies, 4 runs (spin-polarised): from 24 s (32 atoms, 12 k-points, bands at 1 k-point) to 12 min (96 atoms, 9 k-points, bands at 14 k-points, cell with vacuum) on 16 vCPUs (AMD EPYC), summing to 21 min.", "r²SCAN single point with band energies (160 atoms, 20 k-points, bands at 14 k-points, spin-polarised, cell with vacuum): 37 min on 32 vCPUs (Intel Xeon).", "HSE06 single point with band energies (32 atoms, 8 k-points, bands at 2 k-points, spin-polarised): 2.0 min on 32 vCPUs (AMD EPYC).", "HSE06 single point, 2 runs (64 atoms, 4 k-points, spin-polarised, cell with vacuum): 12 to 13 min each on 16 vCPUs (AMD EPYC).", "Together these used 69 vCPU-hours.", "These runs were for 3 cuts of its faces together."]}}